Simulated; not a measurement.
{"material": "CuGa₂ on AlGaAs₂(110)", "family": "metallic compounds on III–V and II–VI semiconductors", "design": {"semiconductor": "AlGaAs2", "face": "(110)", "contact": "CuGa2"}, "name": "CuGa₂ on AlGaAs₂(110)", "semiconductor": "AlGaAs2", "semiconductor_face": "(110)", "contact": "CuGa2", "contact_structure": "relaxed from COD 1524302", "contact_space_group": "P4/mmm", "spin": "none, so any magnetic order is left out", "terminating_element": null, "segregated_element": null, "method": "Periodic cells of alternating semiconductor and contact, each with two interfaces and its own orientation of the contact, which takes the strain. The learned potential PET-MAD chose each cell's endings and arrangement. Our DFT code then relaxed all but the semiconductor's middle in r²SCAN (PAW, 480 eV). A barrier joins r²SCAN's Fermi level to the bulk's HSE06 band edges through the electrostatic potential in that middle, with spin–orbit coupling in the valence edge. It and the interface energy are means of the cell's two interfaces. The interface energy is against the bulk semiconductor and the strained contact, whose strain energy is the learned potential's, at the chemical potentials given, which are in the middle of any range that is left free, and against the pure element for any added atoms. That with no reservoir has each cell at the potentials that favour it least, of those that the two crystals allow with the difference between the two mixed elements held as given. A relaxation has settled once its forces are under 0.12 eV/Å and the next step promises under 0.03 eV, or once they are under 0.35 eV/Å and two steps have gained under 0.03 eV.", "check_against_measurements": {"summary": "This method failed its comparison with measurements on such contacts. Against 47 published barriers of cleanly laid contacts on III–V crystals, nearly all pure metals and two on an antimony-covered face, it was 0.30 eV off (root mean square), and 0.19 eV too low on average. The difference between two contacts on one crystal was 0.22 eV off, which is worse than the 0.17 eV of predicting none, though the difference between two semiconductors under one metal did beat that. These compounds, the ordered alloys and interface energies are unchecked. So these values are this method's, and aren't known to be a real contact's.", "properties": {}}, "notes": ["arsenic's chemical potential is against its layers as r²SCAN relaxed them, which lie much further apart than in grey arsenic", "every interface is clean and at 0 K; the search lets the outer 3 to 4 Å of each crystal mix, which for a reactive metal can take up most or all of the contact, as that may be only 11 Å thick", "the search is short and can miss the lowest arrangement, and the barriers have no image lowering or band bending", "the k-mesh is shifted to leave out the zone's centre, so states at a band's very edge aren't sampled; a negative barrier means that the Fermi level lies in the band, and its size is rough", "VASP supplied the band edges' small steps from the k-mesh to the true extrema, and the spin–orbit shift", "the two mixed elements' chemical potentials differ as the energies of formation of AlAs and GaAs do, or as nearly as the contact allows", "AlGaAs₂ is an ordered crystal, which stands for the alloy with equal parts", "a parent compound's calculated gap is 0.2 to 0.4 eV too narrow, so this crystal's is probably narrower than the real alloy's"], "electron_barrier_eV": 1.06, "hole_barrier_eV": 0.68, "hse06_band_gap_eV": 1.74, "interface_energy_J_per_m2": 0.74, "interface_energy_with_no_reservoir_J_per_m2": 0.78, "values_are": "means over the cells", "cells_without_a_result": 0, "barrier_standard_error_eV": 0.07, "barrier_standard_error_is": "from the 0.14 eV by which such a contact's cells usually scatter", "chemical_potentials_against_the_elements_eV": {"Al": -0.4, "Ga": -0.06, "As": -0.84, "Cu": -0.12}, "cells": [{"contact_face": "(100)", "contact_strains_percent": [-1.4, -4.9], "area_angstrom2": 45.5, "formula": "Al14As30Cu12Ga46", "electron_barrier_eV": 1.04, "hole_barrier_eV": 0.7, "interface_energy_J_per_m2": 0.68, "k_mesh": [6, 4, 1], "largest_force_eV_per_angstrom": 0.065, "relaxation_settled": true, "thickest_mixed_layer_angstrom": 0.0, "contact_atoms": 42, "contact_atoms_over_3.6_angstrom_from_the_semiconductors": 32, "structure_from_the_learned_potential": {"lattice_angstrom": [[0.0, 5.667, 0.0], [-8.029, 0.0, 0.0], [-1.36, -0.009, 44.682]], "species": ["Ga", "Ga", "Ga", "Ga", "Ga", "Ga", "Cu", "Cu", "Cu", "Ga", "Ga", "Ga", "Ga", "Ga", "Ga", "As", "As", "Ga", "Ga", "Al", "Al", "As", "As", "As", "As", "Ga", "Ga", "Al", "Al", "As", "As", "Ga", "As", "Ga", "As", "Al", "Al", "As", "As", "Ga", "As", "Ga", "As", "Al", "Al", "As", "As", "Ga", "As", "Ga", "As", "Al", "Al", "As", "As", "Ga", "As", "Ga", "As", "As", "As", "Al", "Al", "Ga", "Ga", "As", "As", "As", "As", "Al", "Al", "Ga", "Ga", "As", "As", "Ga", "Ga", "Ga", "Ga", "Ga", "Ga", "Cu", "Cu", "Cu", "Ga", "Ga", "Ga", "Ga", "Ga", "Ga", "Cu", "Cu", "Cu", "Ga", "Ga", "Ga", "Ga", "Ga", "Ga", "Cu", "Cu", "Cu"], "cartesian_positions_angstrom": [[-4.004, 2.137, -19.593], [-6.692, 2.151, -19.432], [-1.321, 2.146, -19.448], [-1.308, 4.606, -19.354], [-6.707, 4.61, -19.353], [-4.009, 4.598, -19.245], [-5.383, 0.59, -17.914], [-2.625, 0.592, -17.916], [0.007, 0.629, -17.87], [-4.01, 2.413, -16.977], [-1.394, 2.207, -16.349], [-6.63, 2.205, -16.35], [-6.71, 4.724, -16.368], [-1.303, 4.726, -16.362], [-4.007, 4.785, -16.295], [-1.947, 1.429, -14.031], [-6.067, 1.427, -14.034], [0.005, 5.572, -14.065], [-4.006, 5.727, -14.017], [-1.989, 2.849, -12.04], [-6.034, 2.848, -12.043], [-4.012, 4.238, -12.067], [0.004, 4.233, -12.022], [-2.013, 1.42, -10.043], [-6.008, 1.421, -10.044], [-4.011, 5.652, -10.038], [-8.025, 5.682, -10.03], [-2.006, 2.83, -8.03], [-6.022, 2.829, -8.03], [0.001, 4.242, -8.031], [-4.014, 4.237, -8.028], [-4.015, 0.0, -6.022], [-6.022, 1.422, -6.022], [0.0, 0.0, -6.022], [-2.007, 1.422, -6.022], [-6.022, 2.833, -4.015], [-2.007, 2.833, -4.015], [-4.015, 4.245, -4.015], [0.0, 4.245, -4.015], [-4.015, 0.0, -2.007], [-6.022, 1.422, -2.007], [0.0, 0.0, -2.007], [-2.007, 1.422, -2.007], [-6.022, 2.833, 0.0], [-2.007, 2.833, 0.0], [-4.015, 4.245, 0.0], [0.0, 4.245, 0.0], [-4.015, 0.0, 2.007], [-6.022, 1.422, 2.007], [0.0, 0.0, 2.007], [-2.007, 1.422, 2.007], [-6.022, 2.833, 4.015], [-2.007, 2.833, 4.015], [-4.015, 4.245, 4.015], [0.0, 4.245, 4.015], [-4.015, 0.0, 6.022], [-6.022, 1.422, 6.022], [0.0, 0.0, 6.022], [-2.007, 1.422, 6.022], [-0.003, 4.237, 8.03], [-4.017, 4.242, 8.034], [-2.011, 2.829, 8.03], [-6.025, 2.829, 8.029], [-4.018, 5.682, 10.032], [-8.033, 5.651, 10.041], [-6.035, 1.42, 10.043], [-2.0, 1.419, 10.044], [-4.021, 4.23, 12.021], [-0.006, 4.235, 12.068], [-6.014, 2.846, 12.041], [-2.029, 2.846, 12.041], [-0.008, 5.725, 14.016], [-4.021, 5.566, 14.064], [-2.066, 1.426, 14.032], [-5.976, 1.423, 14.033], [-0.012, 4.781, 16.293], [-2.716, 4.721, 16.355], [-5.338, 4.721, 16.364], [-2.633, 2.197, 16.351], [-5.421, 2.199, 16.35], [-0.016, 2.407, 16.981], [-4.023, 0.621, 17.87], [-1.39, 0.586, 17.918], [-6.662, 0.586, 17.915], [-0.012, 4.589, 19.244], [-2.714, 4.6, 19.348], [-5.344, 4.603, 19.353], [-5.356, 2.144, 19.432], [-2.697, 2.14, 19.451], [-0.015, 2.129, 19.598], [-4.027, 0.485, 20.89], [-6.691, 0.459, 20.853], [-1.358, 0.451, 20.857], [-2.69, 4.532, 22.338], [-5.37, 4.532, 22.34], [-0.008, 4.531, 22.34], [-2.689, 2.077, 22.342], [-5.366, 2.074, 22.339], [-0.012, 2.074, 22.346], [-4.018, 0.452, 23.825], [-6.713, 0.457, 23.832], [-1.348, 0.483, 23.793]]}, "structure_relaxed_in_r2scan": {"lattice_angstrom": [[0.0, 5.667, 0.0], [-8.029, 0.0, 0.0], [-1.344, -0.002, 44.553]], "species": ["Ga", "Ga", "Ga", "Ga", "Ga", "Ga", "Cu", "Cu", "Cu", "Ga", "Ga", "Ga", "Ga", "Ga", "Ga", "As", "As", "Ga", "Ga", "Al", "Al", "As", "As", "As", "As", "Ga", "Ga", "Al", "Al", "As", "As", "Ga", "As", "Ga", "As", "Al", "Al", "As", "As", "Ga", "As", "Ga", "As", "Al", "Al", "As", "As", "Ga", "As", "Ga", "As", "Al", "Al", "As", "As", "Ga", "As", "Ga", "As", "As", "As", "Al", "Al", "Ga", "Ga", "As", "As", "As", "As", "Al", "Al", "Ga", "Ga", "As", "As", "Ga", "Ga", "Ga", "Ga", "Ga", "Ga", "Cu", "Cu", "Cu", "Ga", "Ga", "Ga", "Ga", "Ga", "Ga", "Cu", "Cu", "Cu", "Ga", "Ga", "Ga", "Ga", "Ga", "Ga", "Cu", "Cu", "Cu"], "cartesian_positions_angstrom": [[-4.01, 2.131, -19.565], [-6.696, 2.142, -19.36], [-1.331, 2.14, -19.388], [-1.314, 4.608, -19.281], [-6.702, 4.613, -19.303], [-4.01, 4.595, -19.159], [-5.378, 0.611, -17.886], [-2.635, 0.608, -17.888], [0.002, 0.607, -17.863], [-4.006, 2.429, -16.964], [-1.371, 2.225, -16.364], [-6.671, 2.233, -16.359], [-6.7, 4.702, -16.411], [-1.302, 4.704, -16.377], [-4.004, 4.781, -16.316], [-1.95, 1.431, -14.049], [-6.071, 1.422, -14.056], [-0.001, 5.55, -14.092], [-4.005, 5.724, -14.037], [-1.984, 2.85, -12.056], [-6.036, 2.847, -12.062], [-4.011, 4.246, -12.078], [0.006, 4.244, -12.024], [-2.016, 1.424, -10.051], [-6.007, 1.425, -10.054], [-4.012, 5.652, -10.051], [-8.026, 5.691, -10.038], [-2.007, 2.833, -8.036], [-6.02, 2.833, -8.037], [0.001, 4.251, -8.036], [-4.014, 4.247, -8.031], [-4.015, 0.0, -6.022], [-6.022, 1.422, -6.022], [0.0, 0.0, -6.022], [-2.007, 1.422, -6.022], [-6.022, 2.833, -4.015], [-2.007, 2.833, -4.015], [-4.015, 4.245, -4.015], [0.0, 4.245, -4.015], [-4.015, 0.0, -2.007], [-6.022, 1.422, -2.007], [0.0, 0.0, -2.007], [-2.007, 1.422, -2.007], [-6.022, 2.833, 0.0], [-2.007, 2.833, 0.0], [-4.015, 4.245, 0.0], [0.0, 4.245, 0.0], [-4.015, 0.0, 2.007], [-6.022, 1.422, 2.007], [0.0, 0.0, 2.007], [-2.007, 1.422, 2.007], [-6.022, 2.833, 4.015], [-2.007, 2.833, 4.015], [-4.015, 4.245, 4.015], [0.0, 4.245, 4.015], [-4.015, 0.0, 6.022], [-6.022, 1.422, 6.022], [0.0, 0.0, 6.022], [-2.007, 1.422, 6.022], [-0.002, 4.247, 8.034], [-4.017, 4.25, 8.039], [-2.008, 2.832, 8.039], [-6.025, 2.832, 8.04], [-4.02, 5.688, 10.043], [-8.033, 5.649, 10.057], [-6.038, 1.424, 10.059], [-2.0, 1.422, 10.057], [-4.023, 4.242, 12.032], [-0.007, 4.244, 12.086], [-6.011, 2.843, 12.07], [-2.033, 2.846, 12.064], [-0.014, 5.719, 14.049], [-4.016, 5.546, 14.103], [-2.067, 1.429, 14.062], [-5.976, 1.416, 14.067], [-0.02, 4.779, 16.333], [-2.722, 4.7, 16.391], [-5.353, 4.695, 16.434], [-2.653, 2.219, 16.381], [-5.383, 2.225, 16.374], [-0.019, 2.426, 16.99], [-4.026, 0.602, 17.884], [-1.389, 0.603, 17.909], [-6.673, 0.606, 17.908], [-0.015, 4.594, 19.189], [-2.711, 4.607, 19.309], [-5.352, 4.612, 19.336], [-5.357, 2.136, 19.388], [-2.693, 2.133, 19.417], [-0.015, 2.123, 19.593], [-4.027, 0.475, 20.83], [-6.694, 0.458, 20.814], [-1.359, 0.441, 20.808], [-2.685, 4.547, 22.298], [-5.369, 4.548, 22.286], [-0.003, 4.549, 22.31], [-2.686, 2.058, 22.296], [-5.348, 2.065, 22.282], [-0.022, 2.066, 22.308], [-4.011, 0.441, 23.787], [-6.706, 0.459, 23.782], [-1.343, 0.478, 23.766]]}}, {"contact_face": "(001)", "contact_strains_percent": [0.8, -5.1], "area_angstrom2": 91.0, "formula": "Al28As60Cu24Ga96", "electron_barrier_eV": 1.07, "hole_barrier_eV": 0.67, "interface_energy_J_per_m2": 0.77, "k_mesh": [4, 2, 1], "largest_force_eV_per_angstrom": 0.031, "relaxation_settled": true, "thickest_mixed_layer_angstrom": 0.0, "contact_atoms": 88, "contact_atoms_over_3.6_angstrom_from_the_semiconductors": 72, "structure_from_the_learned_potential": {"lattice_angstrom": [[8.029, 0.0, 0.0], [0.0, 11.333, 0.0], [-2.024, 3.767, 45.838]], "species": ["Ga", "Ga", "Ga", "Ga", "Ga", "Ga", "Ga", "Ga", "Ga", "Ga", "Ga", "Ga", "Ga", "Ga", "Ga", "Ga", "Ga", "Ga", "Ga", "Ga", "As", "As", "As", "As", "Ga", "Ga", "Ga", "Ga", "Al", "Al", "Al", "Al", "As", "As", "As", "As", "As", "As", "As", "As", "Ga", "Ga", "Ga", "Ga", "Al", "Al", "Al", "Al", "As", "As", "As", "As", "Ga", "As", "Ga", "As", "Ga", "As", "Ga", "As", "Al", "Al", "Al", "Al", "As", "As", "As", "As", "Ga", "As", "Ga", "As", "Ga", "As", "Ga", "As", "Al", "Al", "Al", "Al", "As", "As", "As", "As", "Ga", "As", "Ga", "As", "Ga", "As", "Ga", "As", "Al", "Al", "Al", "Al", "As", "As", "As", "As", "Ga", "As", "Ga", "As", "Ga", "As", "Ga", "As", "As", "As", "As", "As", "Al", "Al", "Al", "Al", "Ga", "Ga", "Ga", "Ga", "As", "As", "As", "As", "As", "As", "As", "As", "Al", "Al", "Al", "Al", "Ga", "Ga", "Ga", "Ga", "As", "As", "As", "As", "Ga", "Ga", "Ga", "Ga", "Ga", "Ga", "Ga", "Ga", "Ga", "Ga", "Ga", "Ga", "Ga", "Ga", "Ga", "Ga", "Ga", "Ga", "Ga", "Ga", "Cu", "Cu", "Cu", "Cu", "Cu", "Cu", "Cu", "Cu", "Cu", "Cu", "Cu", "Cu", "Ga", "Ga", "Ga", "Ga", "Ga", "Ga", "Ga", "Ga", "Ga", "Ga", "Ga", "Ga", "Ga", "Ga", "Ga", "Ga", "Ga", "Ga", "Ga", "Ga", "Ga", "Ga", "Ga", "Ga", "Cu", "Cu", "Cu", "Cu", "Cu", "Cu", "Cu", "Cu", "Cu", "Cu", "Cu", "Cu"], "cartesian_positions_angstrom": [[3.041, 3.332, -18.322], [7.056, 3.332, -18.322], [0.98, 9.0, -18.325], [4.995, 9.0, -18.325], [3.075, 10.928, -18.25], [7.09, 10.928, -18.25], [4.953, 5.263, -18.252], [0.938, 5.263, -18.252], [6.949, 7.052, -18.195], [2.934, 7.052, -18.195], [1.082, 1.383, -18.197], [5.097, 1.383, -18.197], [2.233, 8.307, -16.082], [6.248, 8.307, -16.082], [1.786, 2.64, -16.086], [5.8, 2.64, -16.086], [0.034, 9.97, -16.09], [4.048, 9.97, -16.09], [8.004, 4.309, -16.086], [3.989, 4.309, -16.086], [1.815, 7.061, -14.038], [6.232, 1.394, -14.043], [5.83, 7.061, -14.038], [2.217, 1.394, -14.043], [0.221, 11.312, -14.064], [4.236, 11.312, -14.063], [7.825, 5.647, -14.058], [3.81, 5.647, -14.058], [6.044, 2.839, -12.057], [1.994, 8.509, -12.054], [2.029, 2.839, -12.057], [6.009, 8.509, -12.054], [4.018, 9.916, -12.048], [8.033, 9.916, -12.048], [8.035, 4.246, -12.047], [4.02, 4.247, -12.047], [6.013, 1.424, -10.049], [2.026, 7.09, -10.048], [1.998, 1.423, -10.049], [6.041, 7.09, -10.048], [4.006, 11.333, -10.035], [0.017, 5.666, -10.035], [8.02, 11.333, -10.035], [4.032, 5.666, -10.035], [6.022, 2.829, -8.033], [2.009, 8.496, -8.032], [6.024, 8.496, -8.032], [2.008, 2.829, -8.033], [4.015, 9.907, -8.028], [8.031, 4.24, -8.028], [4.017, 4.24, -8.028], [8.03, 9.907, -8.028], [8.029, 0.0, -6.022], [6.022, 7.089, -6.022], [8.029, 5.667, -6.022], [6.022, 1.422, -6.022], [4.015, 0.0, -6.022], [2.007, 7.089, -6.022], [4.015, 5.667, -6.022], [2.007, 1.422, -6.022], [6.022, 8.5, -4.015], [6.022, 2.833, -4.015], [2.007, 8.5, -4.015], [2.007, 2.833, -4.015], [8.029, 9.911, -4.015], [8.029, 4.245, -4.015], [4.015, 9.911, -4.015], [4.015, 4.245, -4.015], [8.029, 0.0, -2.007], [6.022, 7.089, -2.007], [8.029, 5.667, -2.007], [6.022, 1.422, -2.007], [4.015, 0.0, -2.007], [2.007, 7.089, -2.007], [4.015, 5.667, -2.007], [2.007, 1.422, -2.007], [6.022, 8.5, 0.0], [6.022, 2.833, 0.0], [2.007, 8.5, 0.0], [2.007, 2.833, 0.0], [8.029, 9.911, 0.0], [8.029, 4.245, 0.0], [4.015, 9.911, 0.0], [4.015, 4.245, 0.0], [8.029, 0.0, 2.007], [6.022, 7.089, 2.007], [8.029, 5.667, 2.007], [6.022, 1.422, 2.007], [4.015, 0.0, 2.007], [2.007, 7.089, 2.007], [4.015, 5.667, 2.007], [2.007, 1.422, 2.007], [6.022, 8.5, 4.015], [6.022, 2.833, 4.015], [2.007, 8.5, 4.015], [2.007, 2.833, 4.015], [8.029, 9.911, 4.015], [8.029, 4.245, 4.015], [4.015, 9.911, 4.015], [4.015, 4.245, 4.015], [8.029, 0.0, 6.022], [6.022, 7.089, 6.022], [8.029, 5.667, 6.022], [6.022, 1.422, 6.022], [4.015, 0.0, 6.022], [2.007, 7.089, 6.022], [4.015, 5.667, 6.022], [2.007, 1.422, 6.022], [4.011, 4.242, 8.03], [8.025, 4.242, 8.03], [4.012, 9.908, 8.029], [8.026, 9.908, 8.029], [6.019, 2.831, 8.031], [6.017, 8.497, 8.031], [2.003, 8.497, 8.031], [2.005, 2.831, 8.031], [4.023, 11.333, 10.036], [8.012, 5.665, 10.037], [3.997, 5.665, 10.037], [0.008, 11.333, 10.036], [1.99, 7.09, 10.047], [2.017, 1.424, 10.047], [6.032, 1.424, 10.047], [6.004, 7.09, 10.047], [4.008, 9.914, 12.048], [8.023, 9.914, 12.048], [4.005, 4.247, 12.048], [8.02, 4.247, 12.048], [6.032, 8.507, 12.053], [2.017, 8.507, 12.053], [1.981, 2.841, 12.054], [5.996, 2.84, 12.054], [4.219, 5.645, 14.06], [0.204, 5.646, 14.06], [7.808, 11.313, 14.059], [3.794, 11.313, 14.059], [6.214, 7.06, 14.039], [2.2, 7.06, 14.04], [1.799, 1.394, 14.04], [5.813, 1.394, 14.041], [3.974, 9.973, 16.084], [0.012, 4.308, 16.086], [7.988, 9.973, 16.084], [4.026, 4.308, 16.086], [5.785, 8.302, 16.084], [1.77, 8.303, 16.084], [2.217, 2.634, 16.084], [6.232, 2.634, 16.084], [5.081, 7.046, 18.194], [6.927, 1.38, 18.195], [2.913, 1.38, 18.195], [1.067, 7.046, 18.194], [4.945, 10.922, 18.248], [7.063, 5.255, 18.25], [0.93, 10.922, 18.248], [3.049, 5.255, 18.25], [0.949, 3.321, 18.315], [4.964, 3.321, 18.315], [7.05, 8.99, 18.318], [3.035, 8.99, 18.318], [2.868, 10.913, 20.011], [6.882, 10.913, 20.011], [4.851, 1.442, 19.991], [2.95, 3.324, 19.978], [0.836, 1.442, 19.991], [6.964, 3.324, 19.978], [5.116, 5.245, 20.012], [3.134, 7.108, 19.992], [1.101, 5.245, 20.012], [7.149, 7.108, 19.992], [5.039, 8.987, 19.977], [1.024, 8.987, 19.977], [3.014, 9.005, 21.677], [7.028, 9.005, 21.677], [4.916, 10.888, 21.656], [2.887, 1.461, 21.67], [0.901, 10.888, 21.656], [6.902, 1.461, 21.67], [4.967, 3.34, 21.679], [3.064, 5.222, 21.657], [0.952, 3.34, 21.679], [7.079, 5.222, 21.657], [5.093, 7.126, 21.673], [1.078, 7.126, 21.673], [2.906, 8.986, 24.176], [6.921, 8.986, 24.176], [4.915, 10.893, 24.152], [2.993, 1.436, 24.162], [0.901, 10.893, 24.152], [7.008, 1.436, 24.162], [5.1, 3.318, 24.177], [3.091, 5.228, 24.153], [1.085, 3.318, 24.177], [7.106, 5.228, 24.153], [5.013, 7.104, 24.165], [0.999, 7.104, 24.165], [2.854, 10.876, 25.841], [6.868, 10.876, 25.841], [4.979, 1.423, 25.858], [3.13, 3.353, 25.817], [0.964, 1.423, 25.858], [7.145, 3.353, 25.817], [5.143, 5.209, 25.84], [3.019, 7.091, 25.858], [1.128, 5.209, 25.84], [7.034, 7.091, 25.858], [4.868, 9.021, 25.82], [0.853, 9.021, 25.82]]}, "structure_relaxed_in_r2scan": {"lattice_angstrom": [[8.029, 0.0, 0.0], [0.0, 11.333, 0.0], [-2.025, 3.727, 45.831]], "species": ["Ga", "Ga", "Ga", "Ga", "Ga", "Ga", "Ga", "Ga", "Ga", "Ga", "Ga", "Ga", "Ga", "Ga", "Ga", "Ga", "Ga", "Ga", "Ga", "Ga", "As", "As", "As", "As", "Ga", "Ga", "Ga", "Ga", "Al", "Al", "Al", "Al", "As", "As", "As", "As", "As", "As", "As", "As", "Ga", "Ga", "Ga", "Ga", "Al", "Al", "Al", "Al", "As", "As", "As", "As", "Ga", "As", "Ga", "As", "Ga", "As", "Ga", "As", "Al", "Al", "Al", "Al", "As", "As", "As", "As", "Ga", "As", "Ga", "As", "Ga", "As", "Ga", "As", "Al", "Al", "Al", "Al", "As", "As", "As", "As", "Ga", "As", "Ga", "As", "Ga", "As", "Ga", "As", "Al", "Al", "Al", "Al", "As", "As", "As", "As", "Ga", "As", "Ga", "As", "Ga", "As", "Ga", "As", "As", "As", "As", "As", "Al", "Al", "Al", "Al", "Ga", "Ga", "Ga", "Ga", "As", "As", "As", "As", "As", "As", "As", "As", "Al", "Al", "Al", "Al", "Ga", "Ga", "Ga", "Ga", "As", "As", "As", "As", "Ga", "Ga", "Ga", "Ga", "Ga", "Ga", "Ga", "Ga", "Ga", "Ga", "Ga", "Ga", "Ga", "Ga", "Ga", "Ga", "Ga", "Ga", "Ga", "Ga", "Cu", "Cu", "Cu", "Cu", "Cu", "Cu", "Cu", "Cu", "Cu", "Cu", "Cu", "Cu", "Ga", "Ga", "Ga", "Ga", "Ga", "Ga", "Ga", "Ga", "Ga", "Ga", "Ga", "Ga", "Ga", "Ga", "Ga", "Ga", "Ga", "Ga", "Ga", "Ga", "Ga", "Ga", "Ga", "Ga", "Cu", "Cu", "Cu", "Cu", "Cu", "Cu", "Cu", "Cu", "Cu", "Cu", "Cu", "Cu"], "cartesian_positions_angstrom": [[3.04, 3.346, -18.356], [7.054, 3.346, -18.356], [0.978, 9.013, -18.356], [4.993, 9.013, -18.356], [3.074, 10.969, -18.256], [7.089, 10.969, -18.256], [4.957, 5.303, -18.257], [0.943, 5.303, -18.257], [6.942, 7.052, -18.193], [2.928, 7.052, -18.193], [1.09, 1.386, -18.193], [5.104, 1.386, -18.194], [2.2, 8.319, -16.092], [6.214, 8.319, -16.092], [1.817, 2.653, -16.092], [5.832, 2.653, -16.092], [0.039, 9.994, -16.133], [4.053, 9.994, -16.133], [7.994, 4.33, -16.133], [3.98, 4.33, -16.133], [1.815, 7.058, -14.039], [6.22, 1.39, -14.04], [5.83, 7.058, -14.038], [2.205, 1.39, -14.04], [0.211, 11.293, -14.061], [4.226, 11.293, -14.061], [7.824, 5.627, -14.059], [3.81, 5.627, -14.059], [6.039, 2.835, -12.048], [1.996, 8.502, -12.047], [2.024, 2.835, -12.048], [6.01, 8.502, -12.046], [4.017, 9.911, -12.038], [8.032, 9.911, -12.038], [8.031, 4.244, -12.038], [4.017, 4.244, -12.038], [6.012, 1.415, -10.044], [2.022, 7.081, -10.043], [1.997, 1.414, -10.044], [6.036, 7.081, -10.043], [4.006, 11.331, -10.033], [0.014, 5.664, -10.032], [8.02, 11.331, -10.033], [4.028, 5.664, -10.032], [6.021, 2.83, -8.034], [2.01, 8.498, -8.034], [6.025, 8.498, -8.034], [2.007, 2.83, -8.034], [4.016, 9.912, -8.028], [8.03, 4.245, -8.027], [4.016, 4.245, -8.027], [8.031, 9.912, -8.027], [8.029, 0.0, -6.022], [6.022, 7.089, -6.022], [8.029, 5.667, -6.022], [6.022, 1.422, -6.022], [4.015, 0.0, -6.022], [2.007, 7.089, -6.022], [4.015, 5.667, -6.022], [2.007, 1.422, -6.022], [6.022, 8.5, -4.015], [6.022, 2.833, -4.015], [2.007, 8.5, -4.015], [2.007, 2.833, -4.015], [8.029, 9.911, -4.015], [8.029, 4.245, -4.015], [4.015, 9.911, -4.015], [4.015, 4.245, -4.015], [8.029, 0.0, -2.007], [6.022, 7.089, -2.007], [8.029, 5.667, -2.007], [6.022, 1.422, -2.007], [4.015, 0.0, -2.007], [2.007, 7.089, -2.007], [4.015, 5.667, -2.007], [2.007, 1.422, -2.007], [6.022, 8.5, 0.0], [6.022, 2.833, 0.0], [2.007, 8.5, 0.0], [2.007, 2.833, 0.0], [8.029, 9.911, 0.0], [8.029, 4.245, 0.0], [4.015, 9.911, 0.0], [4.015, 4.245, 0.0], [8.029, 0.0, 2.007], [6.022, 7.089, 2.007], [8.029, 5.667, 2.007], [6.022, 1.422, 2.007], [4.015, 0.0, 2.007], [2.007, 7.089, 2.007], [4.015, 5.667, 2.007], [2.007, 1.422, 2.007], [6.022, 8.5, 4.015], [6.022, 2.833, 4.015], [2.007, 8.5, 4.015], [2.007, 2.833, 4.015], [8.029, 9.911, 4.015], [8.029, 4.245, 4.015], [4.015, 9.911, 4.015], [4.015, 4.245, 4.015], [8.029, 0.0, 6.022], [6.022, 7.089, 6.022], [8.029, 5.667, 6.022], [6.022, 1.422, 6.022], [4.015, 0.0, 6.022], [2.007, 7.089, 6.022], [4.015, 5.667, 6.022], [2.007, 1.422, 6.022], [4.012, 4.248, 8.028], [8.026, 4.248, 8.028], [4.012, 9.915, 8.028], [8.026, 9.915, 8.028], [6.021, 2.833, 8.033], [6.017, 8.5, 8.033], [2.003, 8.5, 8.033], [2.006, 2.833, 8.033], [4.021, 11.336, 10.033], [8.012, 5.67, 10.033], [3.997, 5.67, 10.033], [0.007, 11.336, 10.033], [1.99, 7.087, 10.044], [2.014, 1.42, 10.045], [6.029, 1.42, 10.044], [6.004, 7.086, 10.044], [4.008, 9.916, 12.036], [8.023, 9.916, 12.036], [4.006, 4.25, 12.037], [8.02, 4.25, 12.037], [6.029, 8.509, 12.048], [2.014, 8.509, 12.048], [1.984, 2.842, 12.049], [5.999, 2.842, 12.049], [4.207, 5.633, 14.06], [0.192, 5.633, 14.06], [7.818, 11.299, 14.059], [3.803, 11.299, 14.059], [6.204, 7.064, 14.037], [2.189, 7.064, 14.037], [1.805, 1.396, 14.037], [5.82, 1.396, 14.037], [3.974, 9.998, 16.125], [0.012, 4.334, 16.125], [7.988, 9.998, 16.125], [4.026, 4.334, 16.125], [5.824, 8.313, 16.099], [1.81, 8.313, 16.099], [2.178, 2.648, 16.099], [6.192, 2.648, 16.099], [5.086, 7.023, 18.176], [6.922, 1.357, 18.178], [2.908, 1.356, 18.178], [1.071, 7.023, 18.176], [4.95, 10.944, 18.265], [7.058, 5.277, 18.265], [0.935, 10.944, 18.264], [3.044, 5.277, 18.265], [0.936, 3.332, 18.348], [4.951, 3.332, 18.348], [7.058, 8.999, 18.348], [3.043, 8.999, 18.348], [2.873, 10.928, 20.028], [6.887, 10.928, 20.028], [4.823, 1.44, 20.007], [2.926, 3.325, 19.981], [0.809, 1.44, 20.007], [6.94, 3.325, 19.981], [5.118, 5.261, 20.028], [3.167, 7.107, 20.007], [1.103, 5.261, 20.028], [7.182, 7.107, 20.007], [5.066, 8.991, 19.981], [1.051, 8.991, 19.981], [3.043, 9.014, 21.672], [7.058, 9.014, 21.672], [4.927, 10.88, 21.667], [2.869, 1.483, 21.679], [0.912, 10.88, 21.667], [6.884, 1.483, 21.679], [4.945, 3.348, 21.673], [3.062, 5.214, 21.668], [0.93, 3.348, 21.673], [7.076, 5.214, 21.668], [5.119, 7.149, 21.68], [1.105, 7.149, 21.68], [2.885, 8.965, 24.162], [6.899, 8.965, 24.162], [4.915, 10.894, 24.135], [3.016, 1.43, 24.156], [0.9, 10.894, 24.135], [7.031, 1.43, 24.156], [5.115, 3.298, 24.162], [3.084, 5.227, 24.136], [1.1, 3.298, 24.162], [7.099, 5.227, 24.136], [4.983, 7.096, 24.157], [0.969, 7.096, 24.157], [2.837, 10.857, 25.825], [6.851, 10.857, 25.825], [4.992, 1.408, 25.844], [3.152, 3.349, 25.788], [0.978, 1.408, 25.844], [7.166, 3.349, 25.789], [5.16, 5.19, 25.825], [3.004, 7.075, 25.845], [1.145, 5.19, 25.825], [7.019, 7.075, 25.845], [4.847, 9.016, 25.788], [0.832, 9.016, 25.788]]}}, {"contact_face": "(001)", "contact_strains_percent": [0.6, -4.9], "area_angstrom2": 45.5, "formula": "Al14As30Cu12Ga43", "electron_barrier_eV": 1.07, "hole_barrier_eV": 0.67, "interface_energy_J_per_m2": 0.82, "k_mesh": [6, 4, 1], "largest_force_eV_per_angstrom": 0.059, "relaxation_settled": true, "thickest_mixed_layer_angstrom": 0.0, "contact_atoms": 39, "contact_atoms_over_3.6_angstrom_from_the_semiconductors": 30, "structure_from_the_learned_potential": {"lattice_angstrom": [[0.0, 5.667, 0.0], [-8.029, 0.0, 0.0], [-3.877, 0.153, 43.897]], "species": ["Cu", "Cu", "Cu", "Cu", "Cu", "Cu", "Ga", "Ga", "Ga", "Ga", "Ga", "Ga", "As", "As", "Ga", "Al", "Al", "As", "As", "As", "As", "Ga", "Ga", "Al", "Al", "As", "As", "Ga", "As", "Ga", "As", "Al", "Al", "As", "As", "Ga", "As", "Ga", "As", "Al", "Al", "As", "As", "Ga", "As", "Ga", "As", "Al", "Al", "As", "As", "Ga", "As", "Ga", "As", "As", "As", "Al", "Al", "Ga", "Ga", "As", "As", "As", "As", "Al", "Al", "Ga", "Ga", "As", "As", "Ga", "Ga", "Ga", "Ga", "Ga", "Ga", "Ga", "Ga", "Ga", "Ga", "Cu", "Cu", "Cu", "Cu", "Cu", "Cu", "Ga", "Ga", "Ga", "Ga", "Ga", "Ga", "Ga", "Ga", "Ga", "Ga", "Ga", "Ga"], "cartesian_positions_angstrom": [[-2.68, 0.554, -18.003], [-5.336, 0.559, -18.005], [-2.714, 3.333, -17.998], [-5.299, 3.328, -18.0], [0.008, 3.285, -17.968], [0.006, 0.584, -17.957], [-1.501, 1.989, -16.338], [-6.519, 1.993, -16.335], [-4.01, 4.73, -16.326], [-1.328, 4.756, -16.321], [-6.689, 4.761, -16.324], [-4.004, 5.683, -14.068], [-1.943, 1.411, -14.005], [-6.067, 1.409, -14.006], [0.007, 5.509, -14.052], [-6.018, 2.857, -12.033], [-2.003, 2.859, -12.032], [-4.01, 4.258, -12.067], [0.005, 4.218, -12.0], [-6.007, 1.422, -10.046], [-2.012, 1.422, -10.046], [-4.01, 5.657, -10.034], [0.004, 5.69, -10.024], [-6.021, 2.83, -8.027], [-2.006, 2.83, -8.027], [0.002, 4.241, -8.034], [-4.013, 4.237, -8.029], [-4.015, 0.0, -6.022], [-6.022, 1.422, -6.022], [0.0, 0.0, -6.022], [-2.007, 1.422, -6.022], [-6.022, 2.833, -4.015], [-2.007, 2.833, -4.015], [-4.015, 4.245, -4.015], [0.0, 4.245, -4.015], [-4.015, 0.0, -2.007], [-6.022, 1.422, -2.007], [0.0, 0.0, -2.007], [-2.007, 1.422, -2.007], [-6.022, 2.833, 0.0], [-2.007, 2.833, 0.0], [-4.015, 4.245, 0.0], [0.0, 4.245, 0.0], [-4.015, 0.0, 2.007], [-6.022, 1.422, 2.007], [0.0, 0.0, 2.007], [-2.007, 1.422, 2.007], [-6.022, 2.833, 4.015], [-2.007, 2.833, 4.015], [-4.015, 4.245, 4.015], [0.0, 4.245, 4.015], [-4.015, 0.0, 6.022], [-6.022, 1.422, 6.022], [0.0, 0.0, 6.022], [-2.007, 1.422, 6.022], [-8.032, 4.241, 8.026], [-4.016, 4.244, 8.031], [-2.011, 2.833, 8.028], [-6.023, 2.834, 8.028], [-8.03, 5.67, 10.03], [-4.017, 5.665, 10.044], [-2.01, 1.424, 10.041], [-6.022, 1.426, 10.043], [-8.034, 4.251, 12.037], [-4.017, 4.248, 12.06], [-2.01, 2.841, 12.049], [-6.027, 2.846, 12.049], [-8.028, 5.654, 14.059], [-4.017, 5.662, 14.073], [-2.013, 1.402, 14.046], [-6.022, 1.403, 14.043], [-2.039, 2.755, 16.078], [-0.016, 4.272, 16.074], [-5.988, 2.716, 16.1], [-4.042, 4.444, 16.188], [-7.907, 2.26, 18.099], [-2.502, 4.886, 18.288], [-5.186, 2.041, 18.387], [-2.552, 1.983, 18.4], [-5.232, 4.944, 18.4], [-7.872, 5.129, 18.379], [-1.192, 0.678, 20.114], [-6.558, 0.704, 20.127], [-3.871, 0.651, 20.134], [-1.186, 3.496, 20.026], [-6.574, 3.478, 20.036], [-3.861, 3.532, 20.094], [-2.533, 2.098, 21.727], [-7.896, 2.112, 21.753], [-5.211, 2.106, 21.739], [-2.525, 4.906, 21.778], [-7.89, 4.91, 21.736], [-5.226, 4.906, 21.77], [-2.529, 2.09, 24.211], [-7.882, 2.084, 24.239], [-5.211, 2.091, 24.218], [-2.542, 4.92, 24.28], [-7.885, 4.936, 24.258], [-5.198, 4.922, 24.273]]}, "structure_relaxed_in_r2scan": {"lattice_angstrom": [[0.0, 5.667, 0.0], [-8.029, 0.0, 0.0], [-3.874, 0.241, 43.78]], "species": ["Cu", "Cu", "Cu", "Cu", "Cu", "Cu", "Ga", "Ga", "Ga", "Ga", "Ga", "Ga", "As", "As", "Ga", "Al", "Al", "As", "As", "As", "As", "Ga", "Ga", "Al", "Al", "As", "As", "Ga", "As", "Ga", "As", "Al", "Al", "As", "As", "Ga", "As", "Ga", "As", "Al", "Al", "As", "As", "Ga", "As", "Ga", "As", "Al", "Al", "As", "As", "Ga", "As", "Ga", "As", "As", "As", "Al", "Al", "Ga", "Ga", "As", "As", "As", "As", "Al", "Al", "Ga", "Ga", "As", "As", "Ga", "Ga", "Ga", "Ga", "Ga", "Ga", "Ga", "Ga", "Ga", "Ga", "Cu", "Cu", "Cu", "Cu", "Cu", "Cu", "Ga", "Ga", "Ga", "Ga", "Ga", "Ga", "Ga", "Ga", "Ga", "Ga", "Ga", "Ga"], "cartesian_positions_angstrom": [[-2.671, 0.598, -17.928], [-5.356, 0.596, -17.934], [-2.724, 3.289, -17.957], [-5.299, 3.286, -17.954], [-0.003, 3.308, -18.005], [0.002, 0.537, -17.946], [-1.42, 2.021, -16.327], [-6.619, 2.023, -16.327], [-4.01, 4.729, -16.357], [-1.313, 4.735, -16.367], [-6.71, 4.735, -16.384], [-4.008, 5.696, -14.11], [-1.934, 1.406, -14.016], [-6.09, 1.401, -14.021], [0.0, 5.477, -14.065], [-6.023, 2.852, -12.043], [-2.0, 2.855, -12.039], [-4.012, 4.268, -12.088], [0.004, 4.224, -11.984], [-6.002, 1.424, -10.044], [-2.022, 1.423, -10.043], [-4.013, 5.65, -10.046], [0.003, 5.699, -10.026], [-6.019, 2.836, -8.032], [-2.007, 2.835, -8.032], [0.002, 4.252, -8.033], [-4.013, 4.246, -8.028], [-4.015, 0.0, -6.022], [-6.022, 1.422, -6.022], [0.0, 0.0, -6.022], [-2.007, 1.422, -6.022], [-6.022, 2.833, -4.015], [-2.007, 2.833, -4.015], [-4.015, 4.245, -4.015], [0.0, 4.245, -4.015], [-4.015, 0.0, -2.007], [-6.022, 1.422, -2.007], [0.0, 0.0, -2.007], [-2.007, 1.422, -2.007], [-6.022, 2.833, 0.0], [-2.007, 2.833, 0.0], [-4.015, 4.245, 0.0], [0.0, 4.245, 0.0], [-4.015, 0.0, 2.007], [-6.022, 1.422, 2.007], [0.0, 0.0, 2.007], [-2.007, 1.422, 2.007], [-6.022, 2.833, 4.015], [-2.007, 2.833, 4.015], [-4.015, 4.245, 4.015], [0.0, 4.245, 4.015], [-4.015, 0.0, 6.022], [-6.022, 1.422, 6.022], [0.0, 0.0, 6.022], [-2.007, 1.422, 6.022], [-8.03, 4.228, 8.024], [-4.016, 4.23, 8.029], [-2.008, 2.817, 8.04], [-6.024, 2.816, 8.04], [-8.032, 5.622, 10.039], [-4.018, 5.642, 10.038], [-2.005, 1.381, 10.044], [-6.03, 1.382, 10.046], [-8.032, 4.198, 12.054], [-4.017, 4.179, 12.026], [-2.011, 2.775, 12.062], [-6.024, 2.776, 12.065], [-8.032, 5.617, 14.062], [-4.016, 5.51, 14.066], [-2.05, 1.337, 14.076], [-5.985, 1.331, 14.076], [-1.842, 2.698, 16.097], [0.04, 4.31, 16.097], [-6.102, 2.699, 16.094], [-4.009, 4.403, 16.361], [-7.896, 2.189, 18.302], [-2.521, 4.993, 18.396], [-5.195, 2.11, 18.374], [-2.553, 2.051, 18.392], [-5.258, 5.039, 18.45], [-7.899, 5.114, 18.406], [-1.178, 0.744, 20.145], [-6.585, 0.76, 20.146], [-3.881, 0.736, 20.097], [-1.204, 3.546, 20.02], [-6.562, 3.544, 20.027], [-3.876, 3.577, 20.046], [-2.552, 2.17, 21.678], [-7.895, 2.193, 21.741], [-5.199, 2.172, 21.691], [-2.534, 4.949, 21.724], [-7.894, 4.939, 21.715], [-5.223, 4.958, 21.713], [-2.54, 2.175, 24.167], [-7.89, 2.142, 24.19], [-5.209, 2.172, 24.168], [-2.504, 5.014, 24.215], [-7.886, 5.032, 24.276], [-5.245, 5.02, 24.212]]}}, {"contact_face": "(001)", "contact_strains_percent": [7.0, 0.6], "area_angstrom2": 68.3, "formula": "Al21As45Cu24Ga72", "electron_barrier_eV": 1.05, "hole_barrier_eV": 0.69, "interface_energy_J_per_m2": 0.68, "k_mesh": [6, 2, 1], "largest_force_eV_per_angstrom": 0.069, "relaxation_settled": true, "thickest_mixed_layer_angstrom": 0.0, "contact_atoms": 72, "contact_atoms_over_3.6_angstrom_from_the_semiconductors": 56, "structure_from_the_learned_potential": {"lattice_angstrom": [[0.0, 5.667, 0.0], [-12.044, 0.0, 0.0], [0.994, -2.848, 47.161]], "species": ["Ga", "Ga", "Ga", "Ga", "Ga", "Ga", "Ga", "Ga", "Cu", "Cu", "Cu", "Cu", "Cu", "Cu", "Cu", "Cu", "Ga", "Ga", "Ga", "Ga", "Ga", "Ga", "Ga", "Ga", "Ga", "As", "As", "As", "Ga", "Ga", "Al", "Al", "As", "Al", "As", "As", "As", "As", "As", "Ga", "Ga", "Ga", "Al", "Al", "Al", "As", "As", "As", "Ga", "As", "Ga", "As", "Ga", "As", "Al", "Al", "Al", "As", "As", "As", "Ga", "As", "Ga", "As", "Ga", "As", "Al", "Al", "Al", "As", "As", "As", "Ga", "As", "Ga", "As", "Ga", "As", "Al", "Al", "Al", "As", "As", "As", "Ga", "As", "Ga", "As", "Ga", "As", "As", "As", "As", "Al", "Al", "Al", "Ga", "Ga", "Ga", "As", "As", "As", "As", "As", "Al", "As", "Al", "Al", "Ga", "Ga", "As", "As", "As", "Ga", "Ga", "Ga", "Ga", "Ga", "Ga", "Ga", "Ga", "Ga", "Cu", "Cu", "Cu", "Cu", "Cu", "Cu", "Cu", "Cu", "Ga", "Ga", "Ga", "Ga", "Ga", "Ga", "Ga", "Ga", "Ga", "Ga", "Ga", "Ga", "Ga", "Ga", "Ga", "Ga", "Cu", "Cu", "Cu", "Cu", "Cu", "Cu", "Cu", "Cu", "Ga", "Ga", "Ga", "Ga", "Ga", "Ga", "Ga", "Ga"], "cartesian_positions_angstrom": [[-2.951, 1.948, -19.592], [-9.08, 1.948, -19.596], [-8.943, 4.8, -19.567], [-3.091, 4.799, -19.57], [-12.038, 1.968, -19.518], [-6.019, 4.78, -19.481], [-6.016, 1.954, -19.492], [-12.038, 4.799, -19.472], [-1.609, 0.462, -17.974], [-10.427, 0.46, -17.973], [-1.622, 3.501, -17.974], [-10.414, 3.5, -17.973], [-4.389, 3.265, -17.961], [-7.647, 3.265, -17.962], [-4.428, 0.619, -17.945], [-7.609, 0.62, -17.942], [-12.039, 1.966, -16.748], [-6.018, 4.775, -16.649], [-6.018, 2.035, -16.401], [-2.814, 1.979, -16.344], [-9.223, 1.978, -16.347], [-12.043, 4.715, -16.372], [-3.167, 4.74, -16.27], [-8.868, 4.736, -16.268], [0.01, 5.744, -14.126], [-6.012, 1.273, -14.058], [-2.054, 1.486, -14.014], [-9.968, 1.485, -14.013], [-3.936, 5.542, -14.015], [-8.087, 5.54, -14.018], [-6.017, 2.775, -12.078], [-1.989, 2.89, -12.025], [0.005, 4.309, -12.088], [-10.046, 2.89, -12.024], [-4.031, 4.197, -12.004], [-8.004, 4.198, -12.002], [-1.998, 1.422, -10.052], [-10.035, 1.421, -10.053], [-6.017, 1.414, -10.04], [0.005, 5.668, -10.037], [-4.014, 5.668, -10.021], [-8.021, 5.668, -10.019], [-10.038, 2.824, -8.031], [-2.003, 2.825, -8.031], [-6.021, 2.834, -8.029], [0.002, 4.239, -8.036], [-4.008, 4.237, -8.026], [-8.033, 4.236, -8.024], [-8.029, 0.0, -6.022], [-10.037, 1.422, -6.022], [-4.015, 0.0, -6.022], [-6.022, 1.422, -6.022], [0.0, 0.0, -6.022], [-2.007, 1.422, -6.022], [-10.037, 2.833, -4.015], [-6.022, 2.833, -4.015], [-2.007, 2.833, -4.015], [-8.029, 4.245, -4.015], [-4.015, 4.245, -4.015], [0.0, 4.245, -4.015], [-8.029, 0.0, -2.007], [-10.037, 1.422, -2.007], [-4.015, 0.0, -2.007], [-6.022, 1.422, -2.007], [0.0, 0.0, -2.007], [-2.007, 1.422, -2.007], [-10.037, 2.833, 0.0], [-6.022, 2.833, 0.0], [-2.007, 2.833, 0.0], [-8.029, 4.245, 0.0], [-4.015, 4.245, 0.0], [0.0, 4.245, 0.0], [-8.029, 0.0, 2.007], [-10.037, 1.422, 2.007], [-4.015, 0.0, 2.007], [-6.022, 1.422, 2.007], [0.0, 0.0, 2.007], [-2.007, 1.422, 2.007], [-10.037, 2.833, 4.015], [-6.022, 2.833, 4.015], [-2.007, 2.833, 4.015], [-8.029, 4.245, 4.015], [-4.015, 4.245, 4.015], [0.0, 4.245, 4.015], [-8.029, 0.0, 6.022], [-10.037, 1.422, 6.022], [-4.015, 0.0, 6.022], [-6.022, 1.422, 6.022], [0.0, 0.0, 6.022], [-2.007, 1.422, 6.022], [-4.023, 4.236, 8.025], [-12.042, 4.237, 8.025], [-8.033, 4.239, 8.036], [-2.01, 2.834, 8.028], [-6.029, 2.825, 8.03], [-10.037, 2.824, 8.031], [-4.015, 5.666, 10.021], [-0.007, 5.665, 10.023], [-8.034, 5.665, 10.04], [-2.01, 1.412, 10.038], [-6.03, 1.419, 10.05], [-10.036, 1.419, 10.052], [-4.002, 4.194, 12.002], [-0.027, 4.194, 12.005], [-6.043, 2.886, 12.022], [-8.037, 4.303, 12.09], [-10.031, 2.885, 12.026], [-2.015, 2.775, 12.072], [-4.087, 5.539, 14.014], [-11.986, 5.537, 14.018], [-5.97, 1.483, 14.015], [-10.098, 1.479, 14.017], [-2.014, 1.272, 14.053], [-8.033, 5.739, 14.125], [-4.862, 4.729, 16.261], [-11.199, 4.731, 16.266], [-8.031, 4.703, 16.366], [-5.206, 1.962, 16.346], [-10.855, 1.963, 16.348], [-2.008, 2.031, 16.392], [-2.006, 4.762, 16.638], [-8.031, 1.958, 16.746], [-3.588, 0.607, 17.938], [-0.433, 0.611, 17.941], [-3.642, 3.26, 17.954], [-9.663, 3.49, 17.968], [-6.4, 3.491, 17.966], [-0.378, 3.257, 17.957], [-6.43, 0.45, 17.971], [-9.635, 0.453, 17.975], [-8.032, 4.781, 19.469], [-2.01, 4.772, 19.476], [-2.012, 1.954, 19.49], [-8.033, 1.959, 19.516], [-4.937, 4.795, 19.562], [-11.129, 4.795, 19.561], [-5.074, 1.938, 19.583], [-10.992, 1.938, 19.592], [-8.032, 1.939, 22.004], [-5.024, 1.942, 22.047], [-2.011, 1.94, 21.998], [-11.039, 1.944, 22.057], [-8.031, 4.774, 21.988], [-5.011, 4.773, 22.041], [-2.012, 4.775, 21.983], [-11.052, 4.774, 22.04], [-6.522, 0.529, 23.576], [-3.519, 0.528, 23.579], [-0.508, 0.528, 23.578], [-9.541, 0.528, 23.58], [-6.525, 3.36, 23.576], [-3.517, 3.362, 23.578], [-0.511, 3.364, 23.578], [-9.538, 3.362, 23.58], [-8.023, 1.943, 25.116], [-5.022, 1.944, 25.172], [-2.021, 1.944, 25.113], [-11.047, 1.944, 25.169], [-8.035, 4.779, 25.1], [-5.023, 4.776, 25.159], [-2.009, 4.779, 25.106], [-11.047, 4.776, 25.155]]}, "structure_relaxed_in_r2scan": {"lattice_angstrom": [[0.0, 5.667, 0.0], [-12.044, 0.0, 0.0], [1.021, -2.839, 47.034]], "species": ["Ga", "Ga", "Ga", "Ga", "Ga", "Ga", "Ga", "Ga", "Cu", "Cu", "Cu", "Cu", "Cu", "Cu", "Cu", "Cu", "Ga", "Ga", "Ga", "Ga", "Ga", "Ga", "Ga", "Ga", "Ga", "As", "As", "As", "Ga", "Ga", "Al", "Al", "As", "Al", "As", "As", "As", "As", "As", "Ga", "Ga", "Ga", "Al", "Al", "Al", "As", "As", "As", "Ga", "As", "Ga", "As", "Ga", "As", "Al", "Al", "Al", "As", "As", "As", "Ga", "As", "Ga", "As", "Ga", "As", "Al", "Al", "Al", "As", "As", "As", "Ga", "As", "Ga", "As", "Ga", "As", "Al", "Al", "Al", "As", "As", "As", "Ga", "As", "Ga", "As", "Ga", "As", "As", "As", "As", "Al", "Al", "Al", "Ga", "Ga", "Ga", "As", "As", "As", "As", "As", "Al", "As", "Al", "Al", "Ga", "Ga", "As", "As", "As", "Ga", "Ga", "Ga", "Ga", "Ga", "Ga", "Ga", "Ga", "Ga", "Cu", "Cu", "Cu", "Cu", "Cu", "Cu", "Cu", "Cu", "Ga", "Ga", "Ga", "Ga", "Ga", "Ga", "Ga", "Ga", "Ga", "Ga", "Ga", "Ga", "Ga", "Ga", "Ga", "Ga", "Cu", "Cu", "Cu", "Cu", "Cu", "Cu", "Cu", "Cu", "Ga", "Ga", "Ga", "Ga", "Ga", "Ga", "Ga", "Ga"], "cartesian_positions_angstrom": [[-2.928, 1.956, -19.551], [-9.107, 1.959, -19.54], [-8.928, 4.792, -19.534], [-3.112, 4.79, -19.528], [-12.033, 1.973, -19.499], [-6.026, 4.769, -19.471], [-6.019, 1.93, -19.4], [-12.039, 4.836, -19.38], [-1.675, 0.434, -17.939], [-10.367, 0.432, -17.936], [-1.641, 3.515, -17.97], [-10.402, 3.524, -17.966], [-4.382, 3.236, -17.962], [-7.663, 3.24, -17.956], [-4.364, 0.637, -17.917], [-7.675, 0.636, -17.91], [-12.039, 1.96, -16.877], [-6.014, 4.765, -16.825], [-6.03, 1.996, -16.462], [-2.777, 2.01, -16.346], [-9.267, 2.016, -16.344], [-12.055, 4.743, -16.432], [-3.215, 4.714, -16.266], [-8.823, 4.716, -16.261], [0.01, 5.716, -14.134], [-6.005, 1.245, -14.094], [-2.038, 1.5, -14.018], [-9.981, 1.495, -14.014], [-3.895, 5.531, -14.016], [-8.12, 5.538, -14.013], [-6.014, 2.762, -12.106], [-1.987, 2.896, -12.026], [0.008, 4.32, -12.072], [-10.04, 2.898, -12.026], [-4.033, 4.201, -11.993], [-7.994, 4.201, -11.994], [-2.001, 1.426, -10.049], [-10.032, 1.426, -10.05], [-6.016, 1.418, -10.048], [0.006, 5.683, -10.035], [-4.016, 5.668, -10.024], [-8.016, 5.669, -10.025], [-10.036, 2.831, -8.034], [-2.002, 2.83, -8.034], [-6.019, 2.837, -8.036], [0.003, 4.248, -8.034], [-4.008, 4.246, -8.021], [-8.03, 4.246, -8.022], [-8.029, 0.0, -6.022], [-10.037, 1.422, -6.022], [-4.015, 0.0, -6.022], [-6.022, 1.422, -6.022], [0.0, 0.0, -6.022], [-2.007, 1.422, -6.022], [-10.037, 2.833, -4.015], [-6.022, 2.833, -4.015], [-2.007, 2.833, -4.015], [-8.029, 4.245, -4.015], [-4.015, 4.245, -4.015], [0.0, 4.245, -4.015], [-8.029, 0.0, -2.007], [-10.037, 1.422, -2.007], [-4.015, 0.0, -2.007], [-6.022, 1.422, -2.007], [0.0, 0.0, -2.007], [-2.007, 1.422, -2.007], [-10.037, 2.833, 0.0], [-6.022, 2.833, 0.0], [-2.007, 2.833, 0.0], [-8.029, 4.245, 0.0], [-4.015, 4.245, 0.0], [0.0, 4.245, 0.0], [-8.029, 0.0, 2.007], [-10.037, 1.422, 2.007], [-4.015, 0.0, 2.007], [-6.022, 1.422, 2.007], [0.0, 0.0, 2.007], [-2.007, 1.422, 2.007], [-10.037, 2.833, 4.015], [-6.022, 2.833, 4.015], [-2.007, 2.833, 4.015], [-8.029, 4.245, 4.015], [-4.015, 4.245, 4.015], [0.0, 4.245, 4.015], [-8.029, 0.0, 6.022], [-10.037, 1.422, 6.022], [-4.015, 0.0, 6.022], [-6.022, 1.422, 6.022], [0.0, 0.0, 6.022], [-2.007, 1.422, 6.022], [-4.02, 4.245, 8.024], [-12.043, 4.246, 8.024], [-8.032, 4.248, 8.036], [-2.009, 2.835, 8.04], [-6.027, 2.829, 8.037], [-10.037, 2.829, 8.037], [-4.012, 5.666, 10.03], [-0.012, 5.667, 10.03], [-8.034, 5.681, 10.04], [-2.013, 1.417, 10.055], [-6.028, 1.426, 10.055], [-10.04, 1.426, 10.056], [-3.996, 4.2, 12.001], [-0.035, 4.199, 12.002], [-6.041, 2.892, 12.036], [-8.037, 4.318, 12.08], [-10.032, 2.894, 12.036], [-2.015, 2.758, 12.116], [-4.133, 5.528, 14.027], [-11.949, 5.534, 14.024], [-5.989, 1.497, 14.033], [-10.09, 1.492, 14.028], [-2.021, 1.241, 14.108], [-8.037, 5.71, 14.146], [-4.81, 4.709, 16.28], [-11.256, 4.712, 16.278], [-8.02, 4.736, 16.447], [-5.257, 2.001, 16.366], [-10.803, 2.008, 16.363], [-2.0, 1.99, 16.48], [-2.017, 4.756, 16.852], [-8.035, 1.958, 16.906], [-3.666, 0.631, 17.94], [-0.358, 0.63, 17.932], [-3.652, 3.229, 17.983], [-9.677, 3.521, 17.987], [-6.386, 3.511, 17.991], [-0.365, 3.234, 17.977], [-6.358, 0.427, 17.962], [-9.707, 0.426, 17.959], [-8.035, 4.826, 19.406], [-2.006, 4.764, 19.502], [-2.011, 1.928, 19.426], [-8.042, 1.966, 19.53], [-4.919, 4.785, 19.556], [-11.145, 4.788, 19.562], [-5.102, 1.949, 19.577], [-10.969, 1.952, 19.567], [-8.028, 1.943, 22.02], [-5.028, 1.941, 22.054], [-2.001, 1.94, 21.995], [-11.032, 1.944, 22.042], [-8.031, 4.778, 21.965], [-5.001, 4.772, 22.041], [-2.003, 4.775, 22.012], [-11.049, 4.778, 22.047], [-6.528, 0.515, 23.528], [-3.513, 0.525, 23.534], [-0.491, 0.539, 23.54], [-9.539, 0.529, 23.533], [-6.529, 3.372, 23.534], [-3.512, 3.357, 23.539], [-0.492, 3.348, 23.545], [-9.53, 3.362, 23.542], [-8.018, 1.945, 25.022], [-5.021, 1.941, 25.059], [-2.022, 1.939, 25.026], [-11.037, 1.945, 25.106], [-8.035, 4.778, 25.026], [-5.022, 4.775, 25.075], [-1.996, 4.775, 25.013], [-11.04, 4.777, 25.052]]}}], "notes_on_the_results": {"notes": ["the search could add or remove atoms at the chemical potentials given, as if from a reservoir, and the interface energy includes what that gained; had the two crystals been their only source, with pure elements left over or the alloy's proportions shifted, the same cells would give 0.78 J/m², or less if those elements reacted in turn"]}, "run_times": ["structure search with the learned potential PET-MAD, 5 runs (99 to 208 atoms): 350 to 774 s each on 16 vCPUs (AMD EPYC, Intel Xeon).", "r²SCAN relaxation in our DFT code, 3 runs (99 to 162 atoms): 105 to 248 s each on 16 vCPUs (AMD EPYC, Intel Xeon).", "r²SCAN single point in our DFT code (102 atoms): 895 s on 16 vCPUs (Intel Xeon).", "r²SCAN relaxation in our DFT code (208 atoms): 414 s on 60 vCPUs (AMD EPYC).", "r²SCAN single point in our DFT code, 2 runs (162 to 208 atoms): 145 to 159 s each on 60 vCPUs (AMD EPYC).", "r²SCAN single point in our DFT code (99 atoms): 252 s on 16 vCPUs (Intel Xeon)."]}